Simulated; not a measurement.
{"formula": "Sr4PSe2Cl", "space_group": "I4/mmm", "property": "Bader charges", "method": {"name": "r²SCAN+rVV10, with Bader's analysis of the density", "program": "our DFT code", "known_error": "In our tests on over 100 crystals, our DFT code's and VASP's mean charges of an element differed by 0.01 e in the median, and by about 0.3 e at most, in perchlorates, where our DFT code's match a calculation with all the electrons."}, "notes": ["A Bader charge is not an oxidation state: in a salt it's usually smaller, and in an alloy it also counts how the atoms share the space.", "Our own script averages the atoms' charges, and gives any maximum of the density on a bond between two like atoms of a non-metal or metalloid to those atoms.", "The remaining notes are on the crystal's structure and ground state.", "The gap in r²SCAN+rVV10 is typically 20 to 30% too narrow, by our tests."], "structure": {"cell": {"a": 6.167, "c": 12.54}, "sites": [["Sr", "4c", 0, 0.5, 0], ["Sr", "4e", 0, 0, 0.2345], ["P", "2a", 0, 0, 0], ["Se", "4d", 0, 0.5, 0.25], ["Cl", "2b", 0, 0, 0.5]], "relaxed_in": "r²SCAN+rVV10", "starting_structure": "a calculated one from the Alexandria database"}, "values": {"mean_charges_e": {"Sr": 1.49, "P": -2.03, "Se": -1.51, "Cl": -0.89}, "mean_basin_volumes_Å3": {"Sr": 19.8, "P": 43.0, "Se": 41.3, "Cl": 33.6}}, "ground_state": {"method": "r²SCAN+rVV10", "program": "our DFT code", "energy_above_hull_meV_per_atom": 4, "magnetic_order": "none"}, "run_times": {"this_property": ["Our DFT code, r²SCAN+rVV10 single point with Bader charges (8 atoms, 144 k-points): 25 s on 4 vCPUs (Intel Xeon)."]}}